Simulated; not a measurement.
{"formula": "HfGeO4", "space_group": "I4_1/amd", "property": "electronic permittivity and Born charges", "method": {"name": "HSE06 perturbation theory, with the ions held, on the structure from r²SCAN", "program": "dft", "known_error": "In our tests of HSE06 on 19 crystals without moments, the electronic permittivity was typically 2% from the measured one, and at worst 35% too low."}, "notes": ["The indices and the reflectance, at normal incidence, hold well below the gap and above the vibrations, and the polarisability is by Clausius and Mossotti's relation. A single permittivity is a mean over directions, and the single index and the reflectance follow from the mean electronic permittivity. The principal indices are listed lowest first, and the birefringence is their spread.", "Tensors have x along a and y in the plane of a and b, and a Born tensor is that of the atom at its site's listed position, with a row for each direction of the field.", "The structure's stability wasn't tested in HSE06.", "The values leave out spin–orbit coupling.", "The remaining notes are on the crystal's structure and ground state.", "The gap in r²SCAN is typically 20 to 30% too narrow, by our tests."], "caution": "The crystal's structure or ground state is in some doubt; see the notes after the results.", "structure": {"origin_choice": 2, "cell": {"a": 6.671, "c": 6.258}, "sites": [["Hf", "4a", 0, 0.75, 0.125], ["Ge", "4b", 0, 0.25, 0.375], ["O", "16h", 0, 0.0624, 0.1814]], "relaxed_in": "r²SCAN", "starting_structure": "a calculated one from the Open Quantum Materials Database"}, "values": {"electronic_permittivity": 3.77, "refractive_index": 1.94, "principal_refractive_indices": [1.908, 1.908, 2.009], "birefringence": 0.101, "reflectance_below_the_gap": 0.103, "electronic_polarisability_Å3_per_formula_unit": 7.98, "electronic_permittivity_tensor": [[3.64, 0, 0], [0, 3.64, 0], [0, 0, 4.04]], "born_charges_e": [{"site": "Hf", "mean": 5.21, "tensor": [[5.43, 0, 0], [0, 5.43, 0], [0, 0, 4.79]]}, {"site": "Ge", "mean": 3.54, "tensor": [[3.22, 0, 0], [0, 3.22, 0], [0, 0, 4.18]]}, {"site": "O", "mean": -2.19, "tensor": [[-1.19, 0, 0], [0, -3.14, -0.34], [0, -0.2, -2.24]]}]}, "ground_state": {"method": "r²SCAN", "program": "dft", "energy_above_hull_meV_per_atom": 20, "magnetic_order": "none"}, "notes_on_the_results": {"notes": ["The remaining notes are on the crystal's structure and ground state.", "The crystal lies 20 meV per atom above another structure of this formula, a measured one (COD 1001684) in space group I4_1/a."]}, "run_times": {"this_property": ["HSE06 single point (12 atoms, 3×3×3 k-mesh): 10 s on 16 vCPUs (AMD EPYC).", "HSE06 DFPT permittivity and Born charges with their ground state (12 atoms, 3×3×3 k-mesh): 90 s on 16 vCPUs (AMD EPYC).", "Together these used 27 vCPU-minutes."]}}